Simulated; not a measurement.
{"formula": "FeCo3", "space_group": "P2/m", "property": "magnetocrystalline anisotropy and orbital moments", "method": {"name": "r²SCAN with spin–orbit coupling, in the projected form, by second variation, summed by tetrahedra, without the spins' canting", "program": "dft", "known_error": "On 20 ferromagnetic metals in our tests, given their measured structures and orders, it had the measured easy direction for 16 and the anisotropy constant within a factor of two for 10, but another order can reverse its sign. r²SCAN has no unique form for spins that can tilt. On 60 random magnets with small cells, in the DFT code but with smearing, older PAW data and coarser k-meshes, the spin–orbit part in its multicollinear form, which we trust less, differed from the projected form's by a median of 21%, and had the other sign for 6."}, "notes": ["The anisotropy field is 2K/M, the magnetic hardness is √(K/μ₀M²), and the bound on the energy product is for a coercivity as large as that field.", "The anisotropy is for 0 K, and includes the dipolar energy. We haven't tested the orbital moments against measurements.", "An element's sites are numbered as they come in the structure.", "The remaining notes are on the crystal's structure and ground state.", "r²SCAN puts the magnetic metals Cr, Fe and Co too low in energy beside many of their compounds, so one that has been made can seem unstable, most of all where that element is among its competing phases.", "r²SCAN can give a metal moments that are too large, or that the real one lacks, and can choose the wrong order."], "structure": {"cell": {"a": 4.675, "b": 3.981, "c": 4.883, "beta": 100.05}, "sites": [["Fe", "2m", 0.2486, 0, 0.3722], ["Co", "1b", 0, 0.5, 0], ["Co", "1f", 0, 0.5, 0.5], ["Co", "2m", 0.2477, 0, 0.8733], ["Co", "2n", 0.4989, 0.5, 0.248]], "relaxed_in": "r²SCAN", "starting_structure": "a calculated one from the Alexandria database"}, "values": {"anisotropy_constant_MJ_per_m3": 0.13, "anisotropy_energy_meV_per_magnetic_atom": 0.0088, "easy_axis": "b", "hard_axis": "[0.44 0 1]", "direction_is_clear_of_the_k_point_error": true, "anisotropy_field_T": 0.14, "magnetic_hardness_parameter": 0.18, "bound_on_the_energy_product_kJ_per_m3": 236, "spin_magnetisation_T": 2.24, "orbital_moments_μB": {"spins along b": {"Fe": 0.054, "Co1": 0.078, "Co2": 0.067, "Co3": 0.074, "Co4": 0.071}, "spins along [4 0 −1]": {"Fe": 0.053, "Co1": 0.08, "Co2": 0.067, "Co3": 0.07, "Co4": 0.072}}}, "ground_state": {"method": "r²SCAN", "program": "dft", "energy_above_hull_meV_per_atom": 23, "magnetic_order": "ferromagnetic"}, "notes_on_the_results": {"notes": ["Spin–orbit coupling is added to the collinear state by second variation. In r²SCAN the spin moments within atomic spheres are Fe 2.97, Co1 2.10, Co2 2.00, Co3 2.02, Co4 2.04 μB. The magnetic atoms are taken to be those of Fe, Co1, Co2, Co3 and Co4.", "The easiest direction is b. Spins along [4 0 −1] cost 0.0088 meV per magnetic atom more, and along [0.44 0 1], the hardest, 0.0180. The barrier between the first two is K = 0.126 MJ/m³, to within about 0.032 from the k-points and how they are summed.", "In meV per magnetic atom, the energy along [4 0 −1] less that along b is made of +0.0072 from spin–orbit coupling in second variation with smearing, +0.0025 from removing the smearing and −0.0009 from the dipolar fields between the atoms (without a sample's shape). Half the change in each element's spin–orbit energy is Fe +0.0064, Co +0.0009. That splits what two elements cause together equally between them, and would add up to the first part if second order were exact.", "Orbital moments are means over a site's atoms, projected on orthogonalised (Löwdin) atomic orbitals, in second variation, and positive where parallel to the atom's spin.", "The dipolar part is summed over the spin density of the run without spin–orbit coupling. It leaves out each atom's field on itself, taking an atom to be all the points that lie nearest to it.", "In its projected form, r²SCAN sees the spin density only along the direction that is being tested, so a tilt of the spins away from that direction has no exchange field. Symmetry lets the spins cant when they lie along some of these directions. The projected form leaves out the energy of that canting, which can exceed the whole anisotropy, and reverse its sign.", "The finest k-mesh has 3,200 points. The directions' energies are summed on it by tetrahedra, which have no smearing but converge more slowly with the k-mesh. The density, the spin and orbital moments and the elements' shares have a Gaussian smearing of 0.1 eV. The PAW data and the cutoff, of 561 eV, are the defaults of the DFT code."]}, "run_times": {"this_property": ["r²SCAN single point (8 atoms, 400 k-points, spin-polarised): 57 s on 4 vCPUs (Intel Xeon).", "NumPy and SciPy, dipolar sum over the spin density: 5 s on 4 vCPUs (Intel Xeon).", "r²SCAN single point with force-theorem magnetic anisotropy, continued from the converged state (8 atoms, 400 k-points, 3,200-point k-mesh for the non-self-consistent bands, spin-polarised): 13 min on 4 vCPUs (Intel Xeon).", "Together these used 55 vCPU-minutes."]}}